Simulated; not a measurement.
{"formula": "MnPdSb", "space_group": "F-43m", "property": "Bader charges", "method": {"name": "r²SCAN, with Bader's analysis of the density", "program": "our DFT code", "known_error": "In our tests on over 100 crystals, our DFT code's and VASP's mean charges of an element differed by 0.01 e in the median, and by about 0.3 e at most, in perchlorates, where our DFT code's match a calculation with all the electrons."}, "notes": ["A Bader charge is not an oxidation state: in a salt it's usually smaller, and in an alloy it also counts how the atoms share the space.", "Our own script averages the atoms' charges, and gives any maximum of the density on a bond between two like atoms of a non-metal or metalloid to those atoms.", "Electrons between the atoms, as in an electride, count as an atom's unless the density has a maximum there.", "The values leave out spin–orbit coupling.", "The remaining notes are on the crystal's structure and ground state.", "r²SCAN can give a metal moments that are too large, or that the real one lacks, and can choose the wrong order.", "r²SCAN's large moments on Mn made several metals' volumes over 5% too large in our tests."], "caution": "The crystal's structure or ground state is in some doubt; see the notes after the results.", "structure": {"cell": {"a": 6.206}, "sites": [["Mn", "4a", 0, 0, 0], ["Pd", "4c", 0.25, 0.25, 0.25], ["Sb", "4b", 0.5, 0.5, 0.5]], "relaxed_in": "r²SCAN", "starting_structure": "a calculated one from the Alexandria database"}, "values": {"mean_charges_e": {"Mn": 0.91, "Pd": -0.9, "Sb": -0.01}, "mean_basin_volumes_Å3": {"Mn": 13.6, "Pd": 20.5, "Sb": 25.6}}, "ground_state": {"method": "r²SCAN", "program": "our DFT code", "energy_above_hull_meV_per_atom": 0, "magnetic_order": "ferromagnetic"}, "notes_on_the_results": {"notes": ["The remaining notes are on the crystal's structure and ground state.", "Learned potentials relaxed some other structures of this formula and put them higher, and DFT didn't calculate them, so one may still be lower."]}, "run_times": {"this_property": ["Our DFT code, r²SCAN single point with Bader charges (3 atoms, 15×15×15 k-mesh, spin-polarised): 47 s on 4 vCPUs (AMD EPYC)."]}}